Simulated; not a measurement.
{"series": "The ions of Zr(NCO)₄₋ₙ(OMe)ₙ, in the gas", "what_changes": "the number of NCO ligands that OMe replaces, n", "about": "These values are gathered from the members' own records, and the series may have further members that aren't given here. A pair of members is compared in the methods that have both. The methods disagree on it if two put it in opposite orders, each by more than any stated margin, and it's otherwise too close to tell if one is within that margin. Signs are counted likewise. A percentage is null where the mean size is within the margin. Agreement between methods doesn't show that they're right.", "quantities": [{"quantity": "the vertical ionisation energy, in eV", "methods_and_checks": ["Single points in PySCF, in a triple-zeta basis with diffuse functions (quadruple zeta for CCSD(T)), on ωB97X-D3(BJ) structures, with a shared spin–orbit shift and, unless the value is vertical, zero-point energy. A member may never have been made. The check that follows covers only the members that are marked as within it. On 24 measured vertical ionisation energies of transition metals' compounds (d⁰ and d¹⁰ halides and oxides, metallocenes and two carbonyls), ωB97M-V is off by a mean of 0.22 eV (2.3%), which passes the limit of 5% that was set beforehand, as do its trends."], "members": [{"member": "Zr(NCO)4", "ωB97M-V": 11.17, "PBE0-D3(BJ)": 10.57, "r²SCAN-D4": 10.11, "B2GP-PLYP-D3(BJ)": 11.02}, {"member": "Zr(NCO)(OMe)3", "ωB97M-V": 10.09, "PBE0-D3(BJ)": 9.51, "r²SCAN-D4": 9.02, "B2GP-PLYP-D3(BJ)": 10.18}, {"member": "Zr(OMe)4", "ωB97M-V": 9.69, "PBE0-D3(BJ)": 9.07, "r²SCAN-D4": 8.56, "B2GP-PLYP-D3(BJ)": 9.59, "CCSD(T)": 9.77}], "agreement": {"margin": 0.05, "all methods": {"on_each_member's_sign": {"agree": 3, "disagree": 0}, "on_each_pair's_order": {"agree": 3, "disagree": 0}}, "PBE0-D3(BJ) against ωB97M-V": {"on_each_member's_sign": {"agree": 3, "disagree": 0}, "on_each_pair's_order": {"agree": 3, "disagree": 0}, "mean_difference": -0.6, "mean_absolute_difference_as_percent_of_the_mean_size": 5.8, "mean_absolute_difference_in_changes_between_members_as_percent_of_their_mean_size": 2.7}, "r²SCAN-D4 against ωB97M-V": {"on_each_member's_sign": {"agree": 3, "disagree": 0}, "on_each_pair's_order": {"agree": 3, "disagree": 0}, "mean_difference": -1.09, "mean_absolute_difference_as_percent_of_the_mean_size": 10.5, "mean_absolute_difference_in_changes_between_members_as_percent_of_their_mean_size": 4.7}, "B2GP-PLYP-D3(BJ) against ωB97M-V": {"on_each_member's_sign": {"agree": 3, "disagree": 0}, "on_each_pair's_order": {"agree": 3, "disagree": 0}, "mean_difference": -0.0533, "mean_absolute_difference_as_percent_of_the_mean_size": 1.1, "mean_absolute_difference_in_changes_between_members_as_percent_of_their_mean_size": 16.2}}}, {"quantity": "the adiabatic ionisation energy, in eV", "methods_and_checks": ["Single points in PySCF, in a triple-zeta basis with diffuse functions (quadruple zeta for CCSD(T)), on ωB97X-D3(BJ) structures, with a shared spin–orbit shift and, unless the value is vertical, zero-point energy. A member may never have been made. Each ion has the lowest form that any start reached. Other isomers weren't searched for, and may lie lower. The check that follows covers only the members that are marked as within it. On 23 measured adiabatic ionisation energies of transition metals' compounds (small oxides, carbonyls, Cp compounds and three monofluorides), ωB97M-V is off by a mean of 0.22 eV (2.9%), which passes the limit of 5% that was set beforehand, as do its trends."], "members": [{"member": "Zr(NCO)4", "note": "In r²SCAN-D4 the adiabatic ionisation energy is above the vertical one, by up to 0.15 eV in electronic energy, which a method's own lowest structures and states couldn't give. These are single points on ωB97X-D3(BJ)'s, so at least one of the two values is poor there.", "ωB97M-V": 10.66, "PBE0-D3(BJ)": 10.42, "r²SCAN-D4": 10.23, "B2GP-PLYP-D3(BJ)": 10.65}, {"member": "Zr(NCO)(OMe)3", "note": "In r²SCAN-D4 the adiabatic ionisation energy is above the vertical one, by up to 0.15 eV in electronic energy, which a method's own lowest structures and states couldn't give. These are single points on ωB97X-D3(BJ)'s, so at least one of the two values is poor there.", "ωB97M-V": 9.44, "PBE0-D3(BJ)": 9.26, "r²SCAN-D4": 9.1, "B2GP-PLYP-D3(BJ)": 9.5}, {"member": "Zr(OMe)4", "note": "In r²SCAN-D4 the adiabatic ionisation energy is above the vertical one, by up to 0.13 eV in electronic energy, which a method's own lowest structures and states couldn't give. These are single points on ωB97X-D3(BJ)'s, so at least one of the two values is poor there.", "ωB97M-V": 9.0, "PBE0-D3(BJ)": 8.83, "r²SCAN-D4": 8.66, "B2GP-PLYP-D3(BJ)": 9.04, "CCSD(T)": 9.13}], "agreement": {"margin": 0.05, "all methods": {"on_each_member's_sign": {"agree": 3, "disagree": 0}, "on_each_pair's_order": {"agree": 3, "disagree": 0}}, "PBE0-D3(BJ) against ωB97M-V": {"on_each_member's_sign": {"agree": 3, "disagree": 0}, "on_each_pair's_order": {"agree": 3, "disagree": 0}, "mean_difference": -0.197, "mean_absolute_difference_as_percent_of_the_mean_size": 2.0, "mean_absolute_difference_in_changes_between_members_as_percent_of_their_mean_size": 4.2}, "r²SCAN-D4 against ωB97M-V": {"on_each_member's_sign": {"agree": 3, "disagree": 0}, "on_each_pair's_order": {"agree": 3, "disagree": 0}, "mean_difference": -0.37, "mean_absolute_difference_as_percent_of_the_mean_size": 3.8, "mean_absolute_difference_in_changes_between_members_as_percent_of_their_mean_size": 5.4}, "B2GP-PLYP-D3(BJ) against ωB97M-V": {"on_each_member's_sign": {"agree": 3, "disagree": 0}, "on_each_pair's_order": {"agree": 3, "disagree": 0}, "mean_difference": 0.03, "mean_absolute_difference_as_percent_of_the_mean_size": 0.4, "mean_absolute_difference_in_changes_between_members_as_percent_of_their_mean_size": 4.2}}}, {"quantity": "the adiabatic electron affinity, in eV", "methods_and_checks": ["Single points in PySCF, in a triple-zeta basis with diffuse functions (quadruple zeta for CCSD(T)), on ωB97X-D3(BJ) structures, with a shared spin–orbit shift and, unless the value is vertical, zero-point energy. A member may never have been made. Each ion has the lowest form that any start reached. Other isomers weren't searched for, and may lie lower. The check that follows covers only the members that are marked as within it. On 36 measured adiabatic electron affinities of transition metals' compounds (mostly oxides and carbonyls, with only two halides), ωB97M-V is off by a mean of 0.20 eV (9.8%), which passes the limit of 12% that was set beforehand, as do its trends."], "members": [{"member": "Zr(NCO)4", "ωB97M-V": 1.74, "PBE0-D3(BJ)": 1.68, "r²SCAN-D4": 1.62, "B2GP-PLYP-D3(BJ)": 1.65}, {"member": "Zr(NCO)(OMe)3", "ωB97M-V": 0.04, "PBE0-D3(BJ)": 0.05, "r²SCAN-D4": 0.13, "B2GP-PLYP-D3(BJ)": -0.04}, {"member": "Zr(OMe)4", "note": "In ωB97M-V the anion lies above the neutral and a free electron, so it's at best metastable.", "ωB97M-V": -0.54, "PBE0-D3(BJ)": -0.5, "r²SCAN-D4": -0.35, "B2GP-PLYP-D3(BJ)": -0.62, "CCSD(T)": -0.55}], "agreement": {"margin": 0.05, "all methods": {"on_each_member's_sign": {"agree": 2, "disagree": 0, "too_close_to_tell": 1}, "on_each_pair's_order": {"agree": 3, "disagree": 0}}, "PBE0-D3(BJ) against ωB97M-V": {"on_each_member's_sign": {"agree": 2, "disagree": 0, "too_close_to_tell": 1}, "on_each_pair's_order": {"agree": 3, "disagree": 0}, "mean_difference": -0.00333, "mean_absolute_difference_as_percent_of_the_mean_size": 4.7, "mean_absolute_difference_in_changes_between_members_as_percent_of_their_mean_size": 4.4}, "r²SCAN-D4 against ωB97M-V": {"on_each_member's_sign": {"agree": 2, "disagree": 0, "too_close_to_tell": 1}, "on_each_pair's_order": {"agree": 3, "disagree": 0}, "mean_difference": 0.0533, "mean_absolute_difference_as_percent_of_the_mean_size": 17.2, "mean_absolute_difference_in_changes_between_members_as_percent_of_their_mean_size": 13.6}, "B2GP-PLYP-D3(BJ) against ωB97M-V": {"on_each_member's_sign": {"agree": 2, "disagree": 0, "too_close_to_tell": 1}, "on_each_pair's_order": {"agree": 3, "disagree": 0}, "mean_difference": -0.0833, "mean_absolute_difference_as_percent_of_the_mean_size": 10.8, "mean_absolute_difference_in_changes_between_members_as_percent_of_their_mean_size": 0.4}}}, {"quantity": "the peak of the total cross section for ionisation by electrons, in Å²", "methods_and_checks": ["The binary-encounter-Bethe (BEB) model, on PySCF's Hartree–Fock orbitals with its threshold moved to DFT's ionisation energy, or on G₀W₀'s levels from ωB97X-D3(BJ). Both have core potentials beyond Ne. On 1 measured peak cross section of a transition metal's compound, BEB on Hartree–Fock's levels is off by 0.30 Å² (2.0%), but that is too few to judge."], "members": [{"member": "Zr(NCO)4", "BEB on Hartree–Fock's levels": 18.9, "BEB on G₀W₀'s levels": 21.9}, {"member": "Zr(NCO)(OMe)3", "BEB on Hartree–Fock's levels": 20.4, "BEB on G₀W₀'s levels": 23.7}, {"member": "Zr(OMe)4", "BEB on Hartree–Fock's levels": 21.6, "BEB on G₀W₀'s levels": 24.6}], "agreement": {"BEB on G₀W₀'s levels against BEB on Hartree–Fock's levels": {"on_each_member's_sign": {"agree": 3, "disagree": 0}, "on_each_pair's_order": {"agree": 3, "disagree": 0}, "mean_difference": 3.1, "mean_absolute_difference_as_percent_of_the_mean_size": 15.3, "mean_absolute_difference_in_changes_between_members_as_percent_of_their_mean_size": 11.1}}}, {"quantity": "the mean static electronic polarisability, in Å³", "methods_and_checks": ["ωB97M-V without its VV10 term, in PySCF, with all electrons in x2c-TZVPPall and diffuse functions. The polarisability is the electronic part alone, from the dipole in small static fields. The check that follows covers only the members that are marked as within it. On 16 measured polarisabilities (of hydrides, halides, three metallocenes and OsO4), ωB97M-V is off by a mean of 0.31 Å³ (3.6%), which passes the limit of 6% that was set beforehand, as do its trends."], "members": [{"member": "Zr(NCO)4", "ωB97M-V": 20.5}, {"member": "Zr(NCO)(OMe)3", "ωB97M-V": 17.6}, {"member": "Zr(OMe)4", "ωB97M-V": 17.0}]}]}